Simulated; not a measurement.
{"formula": "Sr3CaCu2O6", "space_group": "Cm", "property": "electronic permittivity and Born charges", "method": {"name": "HSE06 perturbation theory, with the ions held, on the structure from r²SCAN, in its magnetic order and averaged over that order's domains", "program": "dft", "known_error": "In our tests of HSE06 on 15 magnetic insulators, beside four in which it gave no value or didn't finish, the electronic permittivity was typically 6% from the measured one, and no crystal's mean error was much over 10%, except in two compounds of Eu, whose values were 20 and 51% too high."}, "notes": ["The indices and the reflectance, at normal incidence, hold well below the gap and above the vibrations, and the polarisability is by Clausius and Mossotti's relation. A single permittivity is a mean over directions, and the single index and the reflectance follow from the mean electronic permittivity. The principal indices are listed lowest first, and the birefringence is their spread.", "Tensors have x along a and y in the plane of a and b, and a Born tensor is that of the atom at its site's listed position, with a row for each direction of the field. An element's sites are numbered in the structure's order.", "The structure's stability wasn't tested in HSE06.", "The remaining notes are on the crystal's structure and ground state.", "r²SCAN can choose the wrong magnetic order, or give one to a crystal that really has none."], "caution": "Some of these results are doubtful; see the notes after them.", "structure": {"cell": {"a": 12.984, "b": 3.881, "c": 6.897, "beta": 105.38}, "sites": [["Sr", "2a", 0, 0, 0], ["Sr", "2a", 0.002, 0, 0.4969], ["Sr", "2a", 0.2964, 0, 0.6463], ["Ca", "2a", 0.2959, 0, 0.1459], ["Cu", "2a", 0.649, 0, 0.3141], ["Cu", "2a", 0.6499, 0, 0.8316], ["O", "2a", 0.1521, 0, 0.3156], ["O", "2a", 0.1526, 0, 0.8334], ["O", "2a", 0.4906, 0, 0.2435], ["O", "2a", 0.4941, 0, 0.7446], ["O", "2a", 0.8041, 0, 0.3887], ["O", "2a", 0.804, 0, 0.9119]], "relaxed_in": "r²SCAN", "starting_structure": "a calculated one from the Materials Project"}, "values": {"electronic_permittivity": 4.19, "refractive_index": 2.05, "principal_refractive_indices": [1.879, 2.042, 2.205], "birefringence": 0.327, "reflectance_below_the_gap": 0.118, "electronic_polarisability_Å3_per_formula_unit": 20.6, "electronic_permittivity_tensor": [[4.12, 0, 0.16], [0, 4.86, 0], [0.16, 0, 3.57]], "born_charges_e": [{"site": "Sr1", "mean": 2.46, "tensor": [[2.53, 0, -0.01], [0, 2.31, 0], [-0.01, 0, 2.52]]}, {"site": "Sr2", "mean": 2.47, "tensor": [[2.48, 0, -0.02], [0, 2.34, 0], [-0.02, 0, 2.58]]}, {"site": "Sr3", "mean": 2.45, "tensor": [[2.51, 0, -0.02], [0, 2.25, 0], [-0.02, 0, 2.59]]}, {"site": "Ca", "mean": 2.39, "tensor": [[2.43, 0, -0.02], [0, 2.27, 0], [-0.01, 0, 2.47]]}, {"site": "Cu1", "mean": 1.62, "tensor": [[1.91, 0, 0.4], [0, 2.54, 0], [0.42, 0, 0.41]]}, {"site": "Cu2", "mean": 1.6, "tensor": [[1.86, 0, 0.48], [0, 2.55, 0], [0.47, 0, 0.4]]}, {"site": "O1", "mean": -2.08, "tensor": [[-1.54, 0, -0.03], [0, -3.07, 0], [-0.03, 0, -1.64]]}, {"site": "O2", "mean": -2.09, "tensor": [[-1.59, 0, 0.06], [0, -3.08, 0], [0.06, 0, -1.59]]}, {"site": "O3", "mean": -2.23, "tensor": [[-2.66, 0, -0.17], [0, -2.08, 0], [-0.17, 0, -1.96]]}, {"site": "O4", "mean": -2.22, "tensor": [[-2.65, 0, -0.24], [0, -2.05, 0], [-0.24, 0, -1.97]]}, {"site": "O5", "mean": -2.18, "tensor": [[-2.63, 0, -0.23], [0, -1.99, 0], [-0.24, 0, -1.92]]}, {"site": "O6", "mean": -2.18, "tensor": [[-2.65, 0, -0.21], [0, -1.99, 0], [-0.2, 0, -1.88]]}]}, "ground_state": {"method": "r²SCAN", "program": "dft", "energy_above_hull_meV_per_atom": 11, "magnetic_order": "antiferromagnetic"}, "notes_on_the_results": {"notes": ["Where the gap without exact exchange is narrow or closed, as it is here, HSE06's electronic permittivity can be far off.", "The remaining notes are on the crystal's structure and ground state.", "Without a U, the gap in r²SCAN of a compound with moments on an open d shell can be several times too narrow."]}, "run_times": {"this_property": ["HSE06 single point (24 atoms, 36 k-points, spin-polarised): 2.9 min on 16 vCPUs (Intel Xeon).", "HSE06 DFPT permittivity and Born charges with their ground state (24 atoms, 36 k-points, further k-points of its own for the field's response, spin-polarised): 20 min on 32 vCPUs (Intel Xeon).", "Together these used 11 vCPU-hours."]}}